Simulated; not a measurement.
{"formula": "La2PdInO6", "space_group": "P2_1/c", "property": "relaxed structure and formation energy", "method": {"name": "r²SCAN", "program": "dft", "known_error": "On oxides and halides in our tests, it missed measured formation enthalpies by 0.07 eV per atom and volumes by 1% on average. Its competing phases and elements may have used any of our builds. Put on one zero, their energies agreed within 0.13 meV per atom in nine of ten, but about one magnetic run in fifty ended in another state."}, "notes": ["A learned potential took the relaxation's first steps, and DFT finished it. No distortion of lower symmetry was looked for, except any that an order of spins or orbitals brings, so the crystal may be unstable against one.", "The hull is built from a list of measured and predicted phases of these elements, in the same method. Most of those were relaxed by a learned potential and then loosely by DFT, which in a few left the potential's cell as it was.", "In our tests the cohesive energies of 22 transition metals missed by 0.4 eV per atom on average, and a compound carries its elements' errors in proportion.", "A label such as O1 counts that element's sites, in the structure's order.", "Our list of phases has no other structure of this formula, so none was compared.", "Its gap is called direct or indirect in the zone of the magnetic cell, which is twice as large as the crystal's primitive cell and folds its bands.", "r²SCAN can choose the wrong magnetic order, or give one to a crystal that really has none."], "caution": "Some of these results are doubtful; see the notes after them.", "structure": {"cell": {"a": 5.65, "b": 6.06, "c": 9.756, "beta": 125.12}, "sites": [["La", "4e", 0.2324, 0.0683, 0.7511], ["Pd", "2a", 0, 0, 0], ["In", "2d", 0.5, 0, 0.5], ["O", "4e", 0.1397, 0.1851, 0.4418], ["O", "4e", 0.2497, 0.6895, 0.4495], ["O", "4e", 0.35, 0.0374, 0.2411]], "relaxed_in": "r²SCAN", "before_relaxation": {"source": "a calculated one from the Alexandria database", "space_group": "P2_1/c", "cell": {"a": 5.686, "b": 6.136, "c": 9.828, "beta": 124.98}, "sites": [["La", "4e", 0.2313, 0.0717, 0.7518], ["Pd", "2a", 0, 0, 0], ["In", "2d", 0.5, 0, 0.5], ["O", "4e", 0.134, 0.1834, 0.4378], ["O", "4e", 0.2492, 0.6866, 0.4466], ["O", "4e", 0.3584, 0.0432, 0.2414]]}}, "values": {"formation_energy_eV_per_atom": -2.434, "energy_above_hull_meV_per_atom": 61, "cohesive_energy_eV_per_atom": 5.57, "band_gap_eV": 0.67, "gap_is_direct": true, "least_direct_gap_eV": 0.67, "density_g_per_cm3": 7.23, "volume_Å3_per_atom": 13.66, "magnetic_order": "antiferromagnetic", "kind_of_order_is_decided_in_this_method": true, "net_moment_μB_per_formula_unit": 0.0, "dimensions_of_bonding": 3, "is_polar": false, "nearest_neighbours_Å": {"Pd–O": 2.04, "In–O": 2.1, "La–O": 2.4}, "neighbours": {"La": "8 O at 2.40 to 2.84 Å [1 more O at 3.40 Å]", "Pd": "6 O (2 at 2.04, 2 at 2.09 and 2 at 2.26 Å) [PdO₆ octahedron, uneven bonds]", "In": "6 O (2 at 2.10, 2 at 2.16 and 2 at 2.23 Å) [InO₆ octahedron, angles 87 to 93°]", "O1": "1 In at 2.10 Å, 1 Pd at 2.26 Å and 3 La (1 at 2.40, 1 at 2.66 and 1 at 2.84 Å)", "O2": "1 Pd at 2.09 Å, 1 In at 2.23 Å and 3 La (1 at 2.45, 1 at 2.70 and 1 at 2.79 Å)", "O3": "1 Pd at 2.04 Å, 1 In at 2.16 Å and 2 La at 2.40 and 2.50 Å"}, "shortest_distances_of_other_pairs_Å": {"La–In": 3.29, "La–Pd": 3.3, "Pd–In": 3.99}, "lowest_mixture_of_other_formulas": [{"formula": "LaInO3", "space_group": "Pnma", "share_of_atoms": 0.5, "formation_energy_eV_per_atom": -2.798, "structure_is_from": "the Materials Project"}, {"formula": "La2Pd2O7", "space_group": "Fd-3m", "share_of_atoms": 0.275, "formation_energy_eV_per_atom": -2.019, "structure_is_from": "Alexandria"}, {"formula": "La2Pd2O5", "space_group": "P4_2/m", "share_of_atoms": 0.225, "formation_energy_eV_per_atom": -2.401, "structure_is_from": "the Materials Project"}], "energy_above_that_mixture_meV_per_atom": 61}, "notes_on_the_results": {"notes": ["Through its 8 O, La shares faces with 1 Pd and 1 In, edges with 4 La, 2 Pd and 2 In, and corners with 6 La, 1 Pd and 1 In. Through its 6 O, Pd shares faces with 2 La, edges with 4 La, and corners with 2 La and 6 In. Through its 6 O, In shares faces with 2 La, edges with 4 La, and corners with 2 La and 6 Pd.", "The formation energy is relative to double hcp La, fcc Pd (ferromagnetic in r²SCAN, unlike the real metal; the moments lower that metal by about 10 meV per Pd atom), tetragonal In and O₂ molecules.", "Without a U, the gap in r²SCAN of a compound with moments on an open d shell can be several times too narrow."]}, "run_times": {"relaxation_and_ground_state": ["The learned potential PET-MAD, first guess at the structure, which DFT may not use (20 atoms): 13 s on 4 vCPUs (AMD EPYC).", "r²SCAN single point, 2 runs (20 atoms): 14 s (72 k-points, light settings) and 21 s (36 k-points, spin-polarised) on 4 vCPUs (AMD EPYC).", "r²SCAN single point, 16 runs (spin-polarised): from 9 s (20 atoms, 80 k-points, light settings) to 33 s (40 atoms, 84 k-points) on 16 vCPUs, summing to 4.3 min.", "r²SCAN relaxation, 2 runs (spin-polarised): 22 s (20 atoms, 72 k-points, 7 steps) and 34 s (40 atoms, 36 k-points, 6 steps) on 16 vCPUs (AMD EPYC).", "r²SCAN single point with band energies, 2 runs (40 atoms, 84 k-points, spin-polarised): 56 s (bands at 51 k-points) and 2.1 min (bands at 147 k-points) on 16 vCPUs (AMD EPYC).", "Together these used 2.3 vCPU-hours."]}}